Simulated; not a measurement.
{"formula": "Fe2CuAl", "space_group": "I4/mmm", "property": "electric field gradients and quadrupole couplings", "method": {"name": "r²SCAN", "program": "dft", "known_error": "In our tests on 74 crystals, none a known magnet or with a U, 83 quadrupole couplings lay typically 10% from the measured ones, but small ones can be far off, and in four salts with nearly degenerate d orbitals Fe's Mössbauer splittings were mostly 1.6 to 3 times too large."}, "notes": ["The gradients are for atoms at rest. Vzz is the tensor's principal value of largest size. A coupling is the size of eQVzz/h, for the isotope's tabulated quadrupole moment Q (Stone, IAEA, INDC(NDS)-0833, 2021).", "The gradients are those of the magnetic state, whose order, uneven filling of the orbitals or slight distortion can give a site a gradient or an asymmetry that the structure's symmetry forbids. Where it makes a site's atoms differ, the largest is given. An NQR line leaves out the hyperfine field of that order, which would split it.", "The remaining notes are on the crystal's structure and ground state.", "r²SCAN puts the magnetic metals Cr, Fe and Co too low in energy beside many of their compounds, so one that has been made can seem unstable, most of all where that element is among its competing phases.", "r²SCAN can give a metal moments that are too large, or that the real one lacks, and can choose the wrong order."], "caution": "Some of these results are doubtful; see the notes after them.", "values": {"sites": {"Fe": {"Vzz_1e21_V_per_m2": 4.12, "asymmetry": 0.0}, "Cu": {"Vzz_1e21_V_per_m2": -4.54, "asymmetry": 0.0, "Vzz_axis": "along c", "isotope": "63Cu", "quadrupole_coupling_size_MHz": 24.2, "highest_NQR_line_MHz": 12.1}, "Al": {"Vzz_1e21_V_per_m2": -1.46, "asymmetry": 0.0, "isotope": "27Al", "quadrupole_coupling_size_MHz": 5.17, "highest_NQR_line_MHz": 1.55}}}, "structure": {"cell": {"a": 3.533, "c": 7.791}, "sites": [["Fe", "4d", 0, 0.5, 0.25], ["Cu", "2a", 0, 0, 0], ["Al", "2b", 0, 0, 0.5]], "relaxed_in": "r²SCAN", "starting_structure": "a calculated one from the Alexandria database"}, "ground_state": {"method": "r²SCAN", "program": "dft", "energy_above_hull_meV_per_atom": 49, "magnetic_order": "ferromagnetic"}, "notes_on_the_results": {"notes": ["By Löwdin's projections, Cu's d orbitals hold 9.69 electrons, and dxy + dx²−y² − (dxz + dyz)/2 − dz² is −0.01, with z along the axis of Vzz. These counts move charge from anions to cations, so they compare only between sites with like neighbours, and to about 0.03 electron. A positive imbalance makes Vzz more positive, but uneven p orbitals, which aren't counted, often outweigh it.", "At Fe and Al, a coarser mesh of k-points may change the gradient by up to a quarter, or by 0.04 × 10²¹ V/m² where it is small."]}, "run_times": {"this_property": ["r²SCAN single point with electric field gradients, 2 runs (4 atoms, spin-polarised): 47 s (9,216 k-points) and 70 s (23,328 k-points) on 16 vCPUs (AMD EPYC).", "r²SCAN single point (4 atoms, 4,500 k-points, spin-polarised): 72 s on 4 vCPUs (AMD EPYC).", "Together these used 36 vCPU-minutes."]}}